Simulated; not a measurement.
{"formula": "CuInO3", "space_group": "R3m", "property": "band gap", "method": {"name": "HSE06, without phonons or spin–orbit coupling, but for the values that name the coupling", "program": "dft", "known_error": "In our tests HSE06 closed several narrow gaps, of up to 0.3 eV, and an optical one of 0.75 eV. A zero can also be false where the real crystal has a lower symmetry."}, "notes": ["The calculation keeps the crystal's symmetry, so it could miss a gap that needs orbitals or charges to order, or atoms to pair.", "The change that spin–orbit coupling makes to the gap is from HSE06 made self-consistent with it.", "A gap that the coupling opens usually lies between inverted bands.", "Coordinates of k are in the reciprocal axes of the conventional cell."], "caution": "The crystal's structure or ground state is in some doubt; see the notes after the results.", "values": {"band_gap_eV": 0.0, "band_gap_with_spin_orbit_eV": 0.26, "gap_type_with_spin_orbit": "indirect", "valence_top_with_spin_orbit_at": "near k = (0.04, 0.03, 1.41)", "conduction_bottom_with_spin_orbit_at": "zone-boundary point k = (0, 0, 1.5)", "least_direct_gap_with_spin_orbit_eV": 0.33}, "structure": {"cell": {"a": 3.403, "c": 16.849}, "sites": [["Cu", "3a", 0, 0, 0], ["In", "3a", 0, 0, 0.4954], ["O", "3a", 0, 0, 0.1089], ["O", "3a", 0, 0, 0.3392], ["O", "3a", 0, 0, 0.8906]], "relaxed_in": "r²SCAN", "starting_structure": "a calculated one from the Alexandria database"}, "ground_state": {"method": "r²SCAN", "program": "dft", "energy_above_hull_meV_per_atom": 85, "band_gap_eV": 0.0, "magnetic_order": "none"}, "notes_on_the_results": {"notes": ["The bands touch, cross or nearly do, so any gap is under 0.05 eV.", "The band edges aren't followed once the gap has closed, so how far the bands overlap or have crossed is unknown.", "The remaining notes are on the crystal's structure and ground state.", "By the formula's charges, there are holes on its Cu or its anions, which r²SCAN may spread too far. So the real crystal may have moments or a gap, as most other salts with such holes do in our calculations."]}, "run_times": {"this_property": ["HSE06 single point with band energies (5 atoms, 256 k-points, bands at 4 k-points): 71 s on 16 vCPUs (Intel Xeon).", "HSE06 single point (5 atoms, 256 k-points): 11 s on 16 vCPUs (AMD EPYC).", "r²SCAN+SOC single point with band energies (5 atoms, 500 k-points, with a search for the band edges over many further k-points): 7 s on 16 vCPUs (AMD EPYC).", "HSE06+SOC single point with band energies, 8 runs (5 atoms, 256 k-points): from 78 s (bands at 10 k-points) to 1.8 min (bands at 15 k-points) on 16 vCPUs (AMD EPYC), summing to 13 min.", "Together these used 3.8 vCPU-hours."]}}